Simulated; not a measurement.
{"step": "Al(CH3CH(CH2)CH3)(Me-amd)* → Al(Me-amd)* + CH3CH(CH2)CH3*", "abbreviations": {"CH3CH(CH2)CH3": "isobutyl, C4H9", "Me-amd": "N,N'-dimethylacetamidinate, C4H9N2"}, "face": "RuAl(100)", "about": "Part of a network of reactions for the thermal atomic layer deposition of RuAl on itself. The slab was cut from the crystal at rev-vdW-DF2's lattice (a = 2.993 Å), and is 8.8 Å thick, with its lowest 57% of atoms held and Al outermost. In rev-vdW-DF2 it had the lowest surface energy of 8 endings of 5 low-index faces that aren't polar, each in its smallest cell, at chemical potentials midway between those of the film's equilibria with its two neighbouring solids. In rev-vdW-DF2's tests of this slab with Cl, CO and an adatom, a finer k-mesh than the energies' moved an energy of adsorption by up to 0.02 eV (0.9%), a wider cell (where the site was the same) by 0.02 eV (0.9%), and more held layers by 0.02 eV (1.2%), where the percentages are of those energies' mean size.", "method": "Plane-wave PAW DFT in our DFT code. rev-vdW-DF2 made the structures and vibrations, from starts that learned potentials proposed, and r²SCAN+rVV10, optB88-vdW and RPBE are single points on those structures. optB88-vdW is close kin to rev-vdW-DF2, so their agreement shows little, and RPBE has no dispersion, so it binds large fragments too weakly. A star marks what is adsorbed. Each fragment is alone in its cell on a clean face, where a film that grows is crowded and rough. Energies are electronic, with no zero-point energy unless they say so. The slab is Al72Ru54, with its lowest 72 atoms held, in a cell of 1.61 nm² by 27.5 Å, with a dipole correction. Its k-mesh is 2×2 shifted for structures and 3×3 for energies, which are extrapolated from a Gaussian smearing of 0.2 eV. Each energy had a search for lower electronic states. rev-vdW-DF2's also tested for a magnet, and the other methods have spin only where it found one. Wavenumbers are with the slab held still, so by the reduced mass the stretch of a bond to one of its atoms is too low, by up to about half where that atom is much the lighter. Reactants and products are each at their lowest found, and apart, from runs that aren't among those timed here. Atoms count as bonded within 1.22 times the sum of their covalent radii plus 0.1 Å, and hollows of different stacking aren't told apart.", "search": "The learned potential PET-MAD began 18 scans and 40 guesses with the bonds half made, and refined the lowest, which it also tried at 24 other places. Another learned potential climbed from 32 copies of the lowest tops. A second search began from a low pose of Al(CH3CH(CH2)CH3)(Me-amd)* that DFT had relaxed, and DFT also tried pulling that apart. DFT tried 2 of the lowest paths, and a lower one may exist. Moves between sites and conformers are taken to be faster than the step. One calculator jumped between all these structures, which is the likely cause of any warning on its trajectory's energy.", "known_errors": ["Against 15 barriers of small molecules on Ru, Rh, Ir and NiAl, derived from measurements (three are those of functionals that match molecular beams, one of them RPBE), the mean absolute error was 0.41 eV (46% of the mean size) in rev-vdW-DF2, 0.50 (55%) in r²SCAN+rVV10, 0.35 (39%) in optB88-vdW and 0.16 (18%) in RPBE. On average rev-vdW-DF2 put the 7 from the gas 0.56 eV (77%) too low, the 5 splittings on the surface 0.29 eV (31%) too low and the 3 recombinations 0.28 eV (22%) too high. In rev-vdW-DF2, 29 differences between them of over 0.2 eV (0.87 on average) were 58% off, and 86% had the right sign. So rev-vdW-DF2 missed our pass mark (0.2 eV and 25%, with differences under 50% off and 85% right in sign). RPBE met it. Trends between faces are barely tested. No measured case had a halogen, a precursor or a large ligand, or was on Mo or a silicide.", "In all 26 whole reactions that were checked against tabulated enthalpies (of metal halides, carbonyls and RuO₄), all four methods put the way from the gaseous precursor to the film too far uphill, by a mean 1.6 to 1.9 eV a molecule (47% to 57% of the mean size). Their spread doesn't show this error, and how it's shared among the steps is unknown.", "A random 162 steps were searched again on PET-MAD alone, about three times as hard and from another seed. In rev-vdW-DF2 its top was over 0.1 eV lower (about 14% of a typical barrier) in 24, and that much higher in 11. Only 10 of the lower ones were converged saddles that lead to the products, and those were at most 0.5 eV lower.", "As a test of the program alone, VASP made r²SCAN+rVV10 single points on the same structures for 1099 steps of smaller fragments without spin. Its barriers differed from our DFT code's by a mean 0.004 eV (0.6% of their mean size), and by at most 0.03."], "outcome": "The top is a saddle that was converged on DFT's forces, with a negative curvature along its mode. DFT relaxations from its two sides gave the structures before and after it. Those could stop at 0.05 eV/Å, so either may be a shelf and no true minimum.", "top_above_the_reactants_eV": {"rev-vdW-DF2": 1.17, "r²SCAN+rVV10": 1.14, "optB88-vdW": 1.34, "RPBE": 1.27, "range": "0.20 eV, 16% of their mean size (0.20 eV without RPBE)"}, "reaction_energy_eV": {"rev-vdW-DF2": 0.35, "r²SCAN+rVV10": 0.56, "optB88-vdW": 0.37, "RPBE": 0.39, "range": "0.21 eV, 50% of their mean size (0.21 eV without RPBE)", "signs": "agree"}, "rates": {"about": "By transition-state theory, at kT/h over the highest in free energy of the top and the two sides, with no tunnelling, diffusion or count of equivalent paths. Where two fragments meet, a constant is per site, and is to be multiplied by both coverages. The adsorbate's atoms vibrate harmonically on a rigid slab, with imaginary modes and those under 50 cm⁻¹ raised to that, which understates the entropy of what is loosely bound.", "°C": [200, 300, 400], "forward": {"rev-vdW-DF2_zero_point_change_to_the_top_eV": -0.06, "rev-vdW-DF2_prefactor_over_the_top_at_300_°C_per_s": "5.2e+13", "log10_rate_constant_per_s": {"rev-vdW-DF2": [1.7, 3.9, 5.5], "r²SCAN+rVV10": [2.1, 4.2, 5.7], "optB88-vdW": [0.0, 2.5, 4.2], "RPBE": [0.7, 3.1, 4.7], "range": [2.1, 1.7, 1.5], "range_without_RPBE": [2.1, 1.7, 1.5]}}, "backward": {"rev-vdW-DF2_zero_point_change_to_the_top_eV": -0.01, "rev-vdW-DF2_prefactor_over_the_top_at_300_°C_per_s": "1.9e+13", "log10_rate_constant_per_s": {"rev-vdW-DF2": [4.5, 6.1, 7.2], "r²SCAN+rVV10": [7.2, 8.3, 9.1], "optB88-vdW": [2.9, 4.8, 6.1], "RPBE": [3.9, 5.6, 6.8], "range": [4.3, 3.5, 3.0], "range_without_RPBE": [4.3, 3.5, 3.0]}}}, "in_rev-vdW-DF2": {"apart": {"Al(CH3CH(CH2)CH3)(Me-amd)*": "Al to 1 Al; N to 1 Al (×2); C to 1 Al", "Al(Me-amd)*": "Al to 3 Al; N to 1 Al (×2); C to 1 Al", "CH3CH(CH2)CH3*": "C to 1 Al"}, "along_the_path": {"before": {"eV_against_the_top_on_the_structures_mesh": -0.61, "parting_Al1–C2_Å": 2.16, "bonded": "Al to 4 Al and 1 Ru; C to 1 Al; N to 1 Al (×2)"}, "top": {"eV_against_the_top_on_the_structures_mesh": 0.0, "parting_Al1–C2_Å": 3.65, "bonded": "Al to 4 Al and 1 Ru; C to 2 Al; N to 1 Al (×2)"}, "after": {"eV_against_the_top_on_the_structures_mesh": -0.84, "parting_Al1–C2_Å": 4.72, "bonded": "Al to 4 Al and 1 Ru; C to 1 Al; N to 1 Al (×2)"}}, "at_the_top": {"bonds_to_the_slab_Å": {"Al1–Al(s)": [2.63, 2.76, 2.86, 2.87], "Al1–Ru(s)": [2.69], "C2–Al(s)": [2.32, 2.36], "N19–Al(s)": [2.16], "N25–Al(s)": [2.13]}, "own_bonds_Å": {"C2–C5": 1.53, "C5–C7": 1.53, "C5–C11": 1.53, "Al1–N19": 2.17, "C15–N19": 1.47, "Al1–C20": 2.52, "N19–C20": 1.36, "C20–C21": 1.49, "Al1–N25": 2.08, "C20–N25": 1.36, "N25–C26": 1.47}, "bader_charge_e": -1.19, "bader_charges_e": {"Al1": 0.94, "C2": -0.7, "C5": 0.07, "C7": 0.01, "C11": 0.02, "C15": 0.31, "N19": -1.42, "C20": 0.85, "C21": 0.02, "N25": -1.47, "C26": 0.31}, "work_function_eV": {"clean": 3.39, "with_it": 2.97}, "d_band_centre_of_the_bonded_atoms_when_clean_eV": -1.23, "largest_move_of_a_slab_atom_Å": 0.33, "wavenumbers_cm-1": "163i 60 66 69 71 81 100 119 151 169 185 194 198 216 218 222 226 240 244 255 272 293 323 339 357 374 402 497 508 533 554 765 802 888 922 935 941 975 977 1014 1017 1085 1096 1110 1115 1130 1140 1155 1163 1261 1283 1329 1337 1340 1348 1356 1366 1399 1402 1423 1424 1427 1430 1435 1437 1442 1445 1447 1448 2656 2776 2868 2870 2904 2906 2910 2913 2967 2967 2972 2972 2979 2990 2997 3000 3018 3043", "structure_Å": "Al1 0.00 0.00 1.75; C2 -3.40 1.28 2.05; H3 -2.41 1.18 2.54; H4 -3.59 2.37 2.18; C5 -4.45 0.47 2.82; H6 -5.18 0.04 2.09; C7 -3.83 -0.72 3.55; H8 -3.13 -0.37 4.33; H9 -4.60 -1.34 4.03; H10 -3.25 -1.36 2.86; C11 -5.27 1.35 3.78; H12 -6.06 0.77 4.28; H13 -5.75 2.18 3.23; H14 -4.62 1.78 4.56; C15 -0.31 3.13 3.03; H16 -1.35 3.20 2.71; H17 0.16 4.12 2.85; H18 -0.29 2.92 4.11; N19 0.36 2.07 2.26; C20 1.61 1.71 2.67; C21 2.35 2.41 3.76; H22 3.43 2.21 3.70; H23 2.20 3.50 3.70; H24 2.00 2.08 4.76; N25 1.97 0.48 2.20; C26 3.01 -0.25 2.94; H27 2.99 -1.30 2.59; H28 4.01 0.16 2.74; H29 2.81 -0.25 4.02; Ru(s) -0.07 0.20 -0.93; Al(s) 0.04 2.38 0.15; Al(s) 2.19 0.26 0.10; Al(s) -2.37 0.29 0.17; Al(s) -0.04 -2.06 0.12; Al(s) -4.15 2.21 0.07"}}, "notes": ["Whatever has over nine atoms other than H is in a wider cell than the rest. Each energy is taken against its own cell's clean slab."], "run_times": ["a search for a fragment's poses with the learned potential PET-MAD (155 atoms): 2,460 s on 16 vCPUs (Intel Xeon).", "a search for a step's saddles with the learned potential PET-MAD, 2 runs (155 atoms): 3,011 to 3,468 s each on 16 vCPUs (AMD EPYC, Intel Xeon).", "rev-vdW-DF2 search for a saddle and its ends in our DFT code, with the learned potential PET-MAD choosing the steps, 4 runs (155 atoms): 849 to 2,878 s each on 16 vCPUs (AMD EPYC).", "rev-vdW-DF2 relaxation of a slab in our DFT code (126 atoms): 84 s on 16 vCPUs (AMD EPYC).", "rev-vdW-DF2 single point on a slab in our DFT code, with a search for lower electronic states, 3 runs (126 to 155 atoms): 52 to 442 s each on 16 vCPUs (AMD EPYC).", "r²SCAN+rVV10 single point on a slab in our DFT code, with a search for lower electronic states, 2 runs (126 to 155 atoms): 224 to 325 s each on 16 vCPUs (AMD EPYC).", "optB88-vdW single point on a slab in our DFT code, with a search for lower electronic states, 2 runs (126 to 155 atoms): 91 to 205 s each on 16 vCPUs (AMD EPYC, Intel Xeon).", "RPBE single point on a slab in our DFT code, with a search for lower electronic states, 2 runs (126 to 155 atoms): 63 to 71 s each on 16 vCPUs (AMD EPYC).", "searches for saddles and their ends with a learned potential, and not DFT (155 atoms): 41 s on one shared H100.", "rev-vdW-DF2 force constants of an adsorbate by finite differences in our DFT code, 5 runs (155 atoms): 900 to 4,409 s each on 16 vCPUs (AMD EPYC, Intel Xeon)."]}